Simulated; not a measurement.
{"formula": "Cs2NaLi3As2", "space_group": "Pm", "property": "orbital make-up of the electronic states", "method": {"name": "r²SCAN+rVV10, with Löwdin's projections of the states", "program": "our DFT code", "known_error": "In our tests on 61 crystals, our DFT code and VASP agreed within 0.05 eV on a centre and 1 point on a share nine times in ten, but another choice of orbitals often changes a share by 10 to 60% of itself, and typically moves a centre by 0.1 eV, or by 0.3 for an early metal's d and 0.7 for a metal's p."}, "notes": ["Our DFT code projects the states on free atoms' orbitals, made orthogonal by Löwdin's method, and our own script averages over energy, so counts and shares are approximate.", "A shell's centre is the mean energy of the middle 80% of its filled states, over all its element's atoms, and its marks are the means around their 10% and 90% points. Its count includes its share of the bonds, so a formally empty shell has one too.", "Energies are from the valence-band top, and states are counted down to −17 eV. A shell may have gaps between its marks, so its centre is a mean and needn't be a level. Weight in a distant band can pull a mark far out, and the centre too.", "The shares of the highest filled and the lowest empty state are means over any states that are degenerate with them. Those within 0.3 eV can differ, since a flatter band nearby can outweigh that state.", "The empty d shell of Cs isn't projected on, so the other atoms' shares take in part of that weight.", "These states are calculated without spin–orbit coupling, which would split Cs 5p."], "caution": "Some of these results are doubtful; see the notes after them.", "values": {"filled_shells": {"Cs 5p": {"electrons_per_atom": 5.9, "centre_eV": -9.83, "lower_mark_eV": -10.2, "upper_mark_eV": -9.4}, "As 4s": {"electrons_per_atom": 1.7, "centre_eV": -9.04, "lower_mark_eV": -9.9, "upper_mark_eV": -8.8}, "As 4p": {"electrons_per_atom": 4.9, "centre_eV": -1.01, "lower_mark_eV": -1.9, "upper_mark_eV": -0.4}}, "shares_within_0.3_eV_of_the_valence_band_top_percent": {"As 4p": 93, "the rest": 6}, "shares_within_0.3_eV_of_the_conduction_band_bottom_percent": {"As 4s": 16, "As 4p": 9, "the rest": 75}, "shares_of_the_highest_filled_state_percent": {"As 4p": 97, "the rest": 3}, "shares_of_the_lowest_empty_state_percent": {"As 4s": 20, "As 4p": 3, "the rest": 77}}, "structure": {"cell": {"a": 6.803, "b": 4.612, "c": 7.158, "beta": 91.1}, "sites": [["Cs", "1a", 0, 0, 0], ["Cs", "1b", 0.1928, 0.5, 0.4687], ["Na", "1a", 0.4798, 0, 0.7888], ["Li", "1a", 0.5384, 0, 0.1858], ["Li", "1b", 0.6843, 0.5, 0.3201], ["Li", "1b", 0.6988, 0.5, 0.6922], ["As", "1a", 0.7557, 0, 0.4941], ["As", "1b", 0.4801, 0.5, 0.0139]], "relaxed_in": "r²SCAN+rVV10", "starting_structure": "a calculated one from the Open Quantum Materials Database"}, "ground_state": {"method": "r²SCAN+rVV10", "program": "our DFT code", "energy_above_hull_meV_per_atom": 28, "magnetic_order": "none"}, "notes_on_the_results": {"notes": ["The highest energy at which Cs 5p holds most of the states is −9.54 eV, and the next band begins 0.20 eV above that.", "The rest of the states lies in shells that aren't named, such as most elements' outer s, or in no orbital, as between the atoms. At the conduction-band bottom it is so large that the named shells are a poor description. Most metals' empty p shells aren't projected on, so their neighbours' counts and shares take in part of that weight.", "The remaining notes are on the crystal's structure and ground state.", "At its size, the gap in r²SCAN+rVV10 is typically 20 to 40% too narrow, by our tests, and can be under half the real one."]}, "run_times": {"this_property": ["Our DFT code, r²SCAN+rVV10 single point with density of states (8 atoms, 140 k-points, 768-point k-mesh for the density of states): 43 s on 16 vCPUs (Intel Xeon)."]}}